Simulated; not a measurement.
{"formula": "NaInF3", "space_group": "C2/m", "property": "spin–orbit splittings at the band edges", "method": {"name": "r²SCAN with spin–orbit coupling", "program": "dft", "known_error": "In our tests on 11 semiconductors with no atom heavier than tellurium, r²SCAN's split-off energies were typically 5% under the measured ones (in Carrier and Wei, arXiv:cond-mat/0403409), while its gaps are usually too narrow, and its spin splittings have had only one test against measurement (Sakano et al., arXiv:1205.3005)."}, "notes": ["The bands, and so the gap, were made self-consistent with spin–orbit coupling, with no atom moved.", "The crystal has an inversion, which with time reversal keeps every level twofold, so no band's spins are split.", "Coordinates of k are in the reciprocal axes of the conventional cell.", "The remaining notes are on the crystal's structure and ground state.", "The gap of a halide in r²SCAN is typically 25 to 35% too narrow, by our tests."], "caution": "The crystal's structure or ground state is in some doubt; see the notes after the results.", "structure": {"cell": {"a": 11.916, "b": 3.367, "c": 8.236, "beta": 108}, "sites": [["Na", "4i", 0.1802, 0, 0.1179], ["In", "4i", 0.4513, 0, 0.3259], ["F", "4i", 0.0466, 0, 0.2544], ["F", "4i", 0.1813, 0, 0.705], ["F", "4i", 0.3646, 0, 0.0655]], "relaxed_in": "r²SCAN", "starting_structure": "a calculated one from the Alexandria database"}, "values": {"r²SCAN_gap_without_the_coupling_eV": 2.78, "r²SCAN_gap_with_the_coupling_eV": 2.78, "valence_top_at": "zone-boundary point k = (0.5, 0.5, −0.5)", "conduction_bottom_at": "zone-boundary point k = (0, 0, 0.5)", "valence_spin_splitting_meV": 0, "valence_spin_splitting_coefficient_α_eV_Å": 0, "conduction_spin_splitting_meV": 0, "conduction_spin_splitting_coefficient_α_eV_Å": 0}, "ground_state": {"method": "r²SCAN", "program": "dft", "energy_above_hull_meV_per_atom": 33, "magnetic_order": "none"}, "notes_on_the_results": {"notes": ["Without the coupling, neither edge is a threefold level that lies clear of the other bands, so no split-off energy is given.", "The remaining notes are on the crystal's structure and ground state.", "The crystal's relaxation began in space group P-1 with 10 atoms in the primitive cell, and ended within 0.03 Å of the higher symmetry of space group C2/m.", "Learned potentials relaxed some other structures of this formula and put them higher, and DFT didn't calculate them, so one may still be lower."]}, "run_times": {"this_property": ["r²SCAN+SOC single point with band energies (10 atoms, 80 k-points, with a search for the band edges over many further k-points): 10 s on 16 vCPUs (AMD EPYC)."]}}